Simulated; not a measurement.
{"formula": "HgGa4P4Se", "space_group": "R3m", "property": "Seebeck coefficient against doping and temperature", "of": {"carriers": "electrons"}, "method": {"name": "Boltzmann equation at a constant relaxation time, on HSE06's bands with spin–orbit coupling, as our own script fitted them to its levels and r²SCAN's", "program": "The DFT code and BoltzTraP2 26.3.1", "known_error": "In our only tests with gaps over 1 eV in r²SCAN, on three oxides and TiCoSb, whose gaps reach 2.2 eV, it fell short of all 14 measured coefficients, typically by a third. Our checks add no k-points between the lines that a note describes, so a value can occasionally be off by several times what they show, above all where many bands cross near an edge, as in a supercell."}, "notes": ["Each mass is that of one parabolic band with as many electrons and the same conductivity or Seebeck coefficient.", "The values without an axis are for grains of all orientations side by side.", "While one sign of carrier conducts, the coefficient depends on how the relaxation time changes with energy, and not on its length. The second set of values has scattering in proportion to the density of states, which in doped crystals missed measurements by more, nearly always falling short, and sometimes had the wrong sign.", "Doping only moves the Fermi level in the static crystal's bands, which is crude at 10²¹ per cm³. Phonon drag and polarons are left out, and whether the crystal can be so doped or so heated isn't calculated.", "The remaining notes are on the crystal's structure and ground state.", "With spin–orbit coupling a gap in r²SCAN is usually too narrow, so it needn't be nearer the real one than the gap without."], "caution": "The crystal's structure or ground state is in some doubt; see the notes after the results.", "values": {"net_doping_per_cm3": [1e+18, 1e+19, 1e+20, 1e+21], "seebeck_coefficient_microvolt_per_K": {"300 K": [-232, -109, -112, -45], "600 K": [-433, -277, -189, -85], "900 K": [-593, -405, -252, -119]}, "seebeck_coefficient_with_scattering_by_density_of_states_microvolt_per_K": {"300 K": [-178, -29, 44, -24], "600 K": [-284, -105, 19, -30], "900 K": [-385, -194, -38, -29]}, "seebeck_coefficient_by_axis_microvolt_per_K": {"a": {"300 K": [-231, -110, -121, -47], "600 K": [-443, -289, -202, -89], "900 K": [-608, -420, -265, -124]}, "c": {"300 K": [-233, -108, -96, -39], "600 K": [-415, -255, -162, -73], "900 K": [-560, -373, -223, -105]}}, "conductivity_over_relaxation_time_1e18_per_ohm_m_s": {"300 K": [0.22, 1.8, 11, 75], "600 K": [0.15, 1.4, 10, 73], "900 K": [0.11, 1.0, 9.1, 70]}, "conductivity_over_relaxation_time_by_axis_1e18_per_ohm_m_s": {"a": {"300 K": [0.2, 1.7, 11, 85], "600 K": [0.14, 1.3, 10, 83], "900 K": [0.11, 1.1, 9.5, 80]}, "c": {"300 K": [0.25, 2.2, 12, 55], "600 K": [0.17, 1.5, 10, 54], "900 K": [0.11, 1.0, 8.2, 52]}}, "undoped_seebeck_coefficient_microvolt_per_K": {"900 K": -676}, "undoped_seebeck_coefficient_with_scattering_by_density_of_states_microvolt_per_K": {"900 K": -824}, "undoped_seebeck_coefficient_by_axis_microvolt_per_K": {"a": {"900 K": -536}, "c": {"900 K": -1063}}, "undoped_conductivity_over_relaxation_time_1e18_per_ohm_m_s": {"900 K": 0.00033}, "undoped_conductivity_over_relaxation_time_by_axis_1e18_per_ohm_m_s": {"a": {"900 K": 0.00036}, "c": {"900 K": 0.00026}}, "undoped_carriers_of_each_sign_per_cm3": {"900 K": 2400000000000000.0}, "fermi_level_above_the_conduction_band_bottom_eV": {"300 K": [0.01, 0.12, 0.24, 0.44], "600 K": [-0.08, 0.05, 0.2, 0.42], "900 K": [-0.24, -0.06, 0.14, 0.4]}, "conductivity_mass_in_electron_masses": {"300 K": [0.13, 0.15, 0.25, 0.38], "600 K": [0.18, 0.2, 0.27, 0.38], "900 K": [0.26, 0.27, 0.31, 0.4]}, "seebeck_mass_in_electron_masses": {"300 K": [0.13, 0.19, 0.89, 1.5], "600 K": [0.31, 0.42, 0.94, 1.5], "900 K": [0.72, 0.78, 1.1, 1.5]}, "highest_power_factor_over_relaxation_time_1e10_W_per_m_K2_s": {"300 K": 16, "600 K": 54, "900 K": 100}, "doping_at_that_power_factor_per_cm3": {"300 K": 2e+20, "600 K": 7e+20, "900 K": 9e+20}, "seebeck_coefficient_at_that_power_factor_microvolt_per_K": {"300 K": -85, "600 K": -103, "900 K": -123}, "with_a_coefficient_of_at_least_100_microvolt_per_K": {"highest_power_factor_over_relaxation_time_1e10_W_per_m_K2_s": {"300 K": 16}, "doping_at_that_power_factor_per_cm3": {"300 K": 1e+20}, "seebeck_coefficient_at_that_power_factor_microvolt_per_K": {"300 K": -100}}, "gap_of_these_bands_eV": 1.53}, "structure": {"cell": {"a": 3.904, "c": 49.27}, "sites": [["Hg", "3a", 0, 0, 0], ["Ga", "3a", 0, 0, 0.1919], ["Ga", "3a", 0, 0, 0.398], ["Ga", "3a", 0, 0, 0.5885], ["Ga", "3a", 0, 0, 0.795], ["P", "3a", 0, 0, 0.0494], ["P", "3a", 0, 0, 0.2399], ["P", "3a", 0, 0, 0.4461], ["P", "3a", 0, 0, 0.843], ["Se", "3a", 0, 0, 0.6374]], "relaxed_in": "r²SCAN", "starting_structure": "a calculated one, made by putting other elements into a structure from the Materials Project or the Crystallography Open Database and relaxing it with the learned potential PET-OMat"}, "ground_state": {"method": "r²SCAN", "program": "dft", "energy_above_hull_meV_per_atom": 29, "magnetic_order": "none"}, "notes_on_the_results": {"notes": ["The bands are r²SCAN's, corrected by a fit to HSE06's own levels at 35 k-points. Near the edges the fit misses a point that is left out of it by about 4 meV, on average.", "The bands have a gap of 1.53 eV, against a gap of 1.10 eV in r²SCAN with spin–orbit coupling.", "The sums count the calculated bands' states within 1.2 eV of the band edges, with BoltzTraP2's limit on the Fermi function's argument (fd._FD_XMAX) set to 60. For the second set, our script finds the mean squared velocity at each energy in bins of 0.005 meV, on up to eight randomly shifted k-meshes.", "BoltzTraP2 interpolated the bands from 704 k-points that symmetry leaves distinct, and misses further points near the edges by about 1 meV. The crystal's lattice planes lie up to 16.4 Å apart, so each k-point near a band edge was put on a line of 16 across the zone, at right angles to those planes. As a check, the sums were repeated with lines of half as many, and with a Fourier series that is smoother from one line to the next, each time with other random shifts. That changes the given tables of Seebeck coefficients and conductivities by 1% or less, with a coefficient's size taken as at least 86 μV/K and at most 500.", "The undoped values hang on the gap, and the coefficient above all on the assumption that electrons and holes have the same relaxation time. At 900 K they hold only for a perfect crystal, since a real one's defects can outnumber so few carriers. At 300 and 600 K so few carriers cross the gap that they aren't given.", "The highest power factor is sought among the dopings of 10¹⁷ to 10²¹ per cm³ that give the coefficient the carriers' own sign, and leave the Fermi level within 0.5 eV of the gap. At 300 K its coefficient is under 100 μV/K in size, so the carriers' own conduction of heat would leave a poor thermoelectric.", "The remaining notes are on the crystal's structure and ground state.", "Without spin–orbit coupling, a narrow gap in r²SCAN of a compound of Sb, Te, Hg or Tl can be too wide as well as too narrow."]}, "run_times": {"this_property": ["r²SCAN+SOC single point with band energies, 5 runs (10 atoms, 49 k-points): from 12 s (bands at 16 k-points) to 29 s (bands at 81 k-points) on 16 vCPUs (AMD EPYC), summing to 92 s.", "r²SCAN+SOC single point with band energies (10 atoms, 49 k-points, bands at 5 k-points): 24 s on 4 vCPUs (AMD EPYC).", "Gaussian-process model of a hybrid's correction to the bands, 3 runs: 1 s each on 4 vCPUs (Intel Xeon), summing to 3 s.", "HSE06+SOC single point with band energies, 2 runs (10 atoms, 25 k-points, light settings): 4.5 min (bands at 12 k-points) and 5.3 min (bands at 18 k-points) on 16 vCPUs (AMD EPYC).", "r²SCAN+SOC single point with band energies, 5 runs (10 atoms, 49 k-points, bands at 111 k-points): 47 s to 2.0 min each on 16 vCPUs (Intel Xeon), summing to 5.9 min.", "BoltzTraP2, band interpolation and Boltzmann transport, 3 runs (10 atoms, 24 bands): from 40 s to 49 s (both of those: 704 irreducible k-points) on 4 vCPUs (AMD EPYC), summing to 2.2 min.", "Together these used 4.8 vCPU-hours."]}}